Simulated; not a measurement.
{"formula": "GeAsTe3", "space_group": "P-31m", "property": "point defect", "of": {"defect": "Te vacancy"}, "method": {"name": "r²SCAN+rVV10 supercell at one k-point, searched from several starting structures in PBEsol, corrected for its size, and set against HSE06's band edges", "program": "VASP 6.6.1, with our DFT code for the band edges and the permittivity, and pydefect 0.10.1 for the correction", "known_error": "Seven anion vacancies' levels were 0.6 eV from measured ones on average; formation energies were 0.5 eV off for Schottky and Frenkel pairs, nearly all in halides, and a like calculation of neutral oxygen vacancies was 0.8 eV off."}, "notes": ["Charges from +2 to −2 were calculated, in a supercell of 50 atoms whose images lie 10.0 Å apart. There, at one mean-value k-point, away from Γ, VASP relaxed 14 defect structures with PBEsol, and then, with r²SCAN+rVV10, the best at each charge that the defect held. A relaxation stops, often at its first step in the second functional, once it is predicted to gain under 4 meV more in the first or 8 meV in the second, and that gain is counted. One that runs out of steps may have up to 50 meV left. The size correction (after Kumagai and Oba) uses a static permittivity of 13 to 101 by axis."], "caution": "Some of these results are doubtful; see the notes after them.", "structure": {"cell": {"a": 7.033, "c": 7.112}, "sites": [["Ge", "2e", 0, 0, 0.1668], ["As", "2c", "1/3", "2/3", 0], ["Te", "6k", 0.355, 0, 0.2624]], "relaxed_in": "r²SCAN+rVV10", "starting_structure": "a guess, made by putting other elements into another crystal's structure, and relaxing or resizing it with learned potentials"}, "values": {"stable_charges": null, "transition_levels": null, "formation_energy_with_fermi_level_at_valence_band_top_eV": null, "formation_energy_with_fermi_level_in_mid_gap_eV": null}, "ground_state": {"method": "r²SCAN+rVV10", "program": "our DFT code", "energy_above_hull_meV_per_atom": 15, "magnetic_order": "none"}, "notes_on_the_results": {"notes": ["The band edges are HSE06's, by our DFT code, 0.7 eV apart. Aligned by the mean electrostatic potential, HSE06's valence-band top lies 0.13 eV below r²SCAN+rVV10's, and its conduction-band bottom 0.12 eV above r²SCAN+rVV10's, whose gap is 0.41 eV with the supercell's settings. These values leave out spin–orbit coupling, which narrows the ground state's gap by 0.09 eV. Unless it is said below, a deep level stays put while those edges move, so its depth changes by that edge's shift.", "The defect's levels aren't settled, since at a charge of −1 the whole cell rearranged. Started from the same rearrangement, the perfect supercell gains nothing that matters in PBEsol, so the rearrangement is the defect's own, and reaches too far for this cell.", "The study goes on without counting those runs of the defect, so none of the numbers below is settled. That leaves no calculated state at a charge of −1, though one there may be stable. It may lie far lower, so any formation energy below may be far too high, and any charge beyond those that were calculated is a guess. As the Fermi level rises through the gap, the defect's charge goes from 0 to −2. (0/−2) isn't settled: at a charge of −1, a state that holds its hole may be missing. Whatever that state's energy, the charges 0 and −2 cross 0.50 eV above the valence-band top and 0.16 eV below the conduction-band bottom. The charge of 0 may not be stable at all, since the state at a charge of −1 may lie lower.", "At a charge of 0, its nearest Ge (at first 2.59 Å away) moves about 0.55 Å inwards, and its 2 nearest As (at first 2.94 Å away) move about 0.25 Å outwards. At a charge of −2, its nearest Ge (at first 2.59 Å away) moves about 0.85 Å inwards, and its 2 nearest As (at first 2.94 Å away) move by up to 0.2 Å outwards and 0.4 Å inwards.", "Formation energy, not settled: 0.80 eV with the Fermi level in mid-gap (0.80 eV at the valence-band top and 0.48 eV at the conduction-band bottom), under the conditions of growth that favour the defect most, with a chemical potential, counted from the element at 0 K, of 0.00 eV for Te, in equilibrium with elemental Te. These energies put the crystal 15 meV per atom above its competing phases of other formulas, which is within the functional's error, so it is taken as level with them, which narrows the chemical potentials' range or fixes them.", "At a charge of −1 at least one starting structure didn't settle, or rearranged the whole cell, and is left out.", "These further numbers aren't settled. With a calculated band mass of 0.48 free-electron masses, a hydrogen-like model would bind the hole at a charge of −1 by roughly 0.01 eV.", "The remaining notes are on the crystal's structure and ground state.", "In r²SCAN+rVV10, a gap as narrow as this crystal's is often half the real one, or less."]}, "run_times": {"this_property": ["Our DFT code, r²SCAN single point, 2 runs (10 atoms): 7 s (4×4×4 k-mesh) and 9 s (150 k-points) on 4 vCPUs (AMD EPYC).", "Our DFT code, r²SCAN single point with band energies (10 atoms, 81 k-points, bands at 66 k-points): 8 s on 16 vCPUs (AMD EPYC).", "Our DFT code, r²SCAN single point with band energies, 4 runs (10 atoms, 81 k-points): from 9 s to 11 s (both of those: bands at 21 k-points) on 4 vCPUs (AMD EPYC), summing to 39 s.", "Our DFT code, HSE06 single point with band energies (10 atoms, 4×4×4 k-mesh, bands at 3 k-points): 75 s on 16 vCPUs (AMD EPYC).", "Our DFT code, r²SCAN single point with band energies (10 atoms, 4×4×4 k-mesh, bands at 4 k-points): 15 s on 4 vCPUs (Intel Xeon).", "Our DFT code, r²SCAN DFPT Γ-point phonons, permittivity and Born charges with their ground state (10 atoms, 150 k-points, further k-points of its own for the field's response): 92 s on 16 vCPUs (AMD EPYC).", "pydefect, finite-size charge corrections, 12 runs: 2 to 3 s each on 4 vCPUs (Intel Xeon), summing to 27 s.", "Its runs, timed or not, include those on the perfect crystal, and any on an element, but not those behind its hull of competing phases."]}}